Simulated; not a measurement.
{"formula": "Sc5Sb2Te2", "space_group": "Cmce", "property": "orbital make-up of the electronic states", "method": {"name": "r²SCAN, with Löwdin's projections of the states", "program": "our DFT code", "known_error": "In our tests on 61 crystals, our DFT code and VASP agreed within 0.05 eV on a centre and 1 point on a share nine times in ten, but another choice of orbitals often changes a share by 10 to 60% of itself, and typically moves a centre by 0.1 eV, or by 0.3 for an early metal's d and 0.7 for a metal's p."}, "notes": ["Our DFT code projects the states on free atoms' orbitals, made orthogonal by Löwdin's method, and our own script averages over energy, so counts and shares are approximate.", "A shell's centre is the mean energy of the middle 80% of its filled states, over all its element's atoms, and its marks are the means around their 10% and 90% points. Its count includes its share of the bonds, so a formally empty shell has one too.", "Energies are from the Fermi level, and states are counted down to −17 eV. A shell may have gaps between its marks, so its centre is a mean and needn't be a level. Weight in a distant band can pull a mark far out, and the centre too.", "Densities of states are of both spins, and are converged to about 5%, except beside narrow peaks and in dips. Those at the Fermi level are averaged over about 0.1 eV, so beside a steep edge they take in its tail.", "The rest of the states lies in shells that aren't named, such as most elements' outer s, or in no orbital, as between the atoms. Most metals' empty p shells aren't projected on, so their neighbours' counts and shares take in part of that weight.", "The d shell of Sc is wide enough to take in part of the neighbours' states, so its weight in the filled states and at the Fermi level can be too high.", "These states are calculated without spin–orbit coupling, which would split Sb 5p and Te 5p."], "caution": "The crystal's structure or ground state is in some doubt; see the notes after the results.", "structure": {"cell": {"a": 14.473, "b": 7.691, "c": 7.686}, "sites": [["Sc", "4a", 0, 0, 0], ["Sc", "16g", 0.1337, 0.154, 0.343], ["Sb", "8f", 0, 0.1477, 0.6445], ["Te", "8d", 0.2008, 0, 0]], "relaxed_in": "r²SCAN", "starting_structure": "a calculated one from the Alexandria database"}, "values": {"filled_shells": {"Sc 3d": {"electrons_per_atom": 2.0, "centre_eV": -2.03, "lower_mark_eV": -6.4, "upper_mark_eV": -0.1}, "Sb 5s": {"electrons_per_atom": 1.5, "centre_eV": -10.34, "lower_mark_eV": -11.2, "upper_mark_eV": -8.2}, "Sb 5p": {"electrons_per_atom": 3.9, "centre_eV": -3.6, "lower_mark_eV": -5.6, "upper_mark_eV": -2.0}, "Te 5s": {"electrons_per_atom": 1.7, "centre_eV": -12.73, "lower_mark_eV": -13.1, "upper_mark_eV": -11.8}, "Te 5p": {"electrons_per_atom": 4.6, "centre_eV": -4.42, "lower_mark_eV": -5.7, "upper_mark_eV": -2.9}}, "states_at_the_fermi_level_per_eV_per_atom": 0.82, "mean_states_per_eV_per_atom_in_ranges_from_the_fermi_level": {"−1.5 to 0 eV": 0.43, "−0.3 to 0 eV": 0.99, "0 to 0.3 eV": 0.6, "0 to 1.5 eV": 0.93}, "shares_at_the_fermi_level_percent": {"Sc 3d": 86, "Sb 5p": 3, "Te 5p": 1, "the rest": 10}, "states_at_the_fermi_level_per_eV_per_atom_of_its_element": {"Sc 3d": 1.27, "Sb 5s": 0.008, "Sb 5p": 0.1, "Te 5s": 0.005, "Te 5p": 0.053}}, "ground_state": {"method": "r²SCAN", "program": "our DFT code", "energy_above_hull_meV_per_atom": 90, "magnetic_order": "ferromagnetic", "kind_of_order_is_decided_in_this_method": false}, "notes_on_the_results": {"notes": ["Within 1.5 eV of the Fermi level the density of states, per eV and atom and averaged over about 0.1 eV, is highest (1.40) at the upper end of that range. Within 1.5 eV of the Fermi level it is lowest (0.044) at −0.80 eV.", "The remaining notes are on the crystal's structure and ground state.", "The magnetic order is undecided, since the lowest states are too close to rank with confidence. DFT often gives a metal weak moments that the real one lacks, so this one's may not be real."]}, "run_times": {"this_property": ["Our DFT code, r²SCAN single point with density of states, 3 runs (18 atoms, 900-point k-mesh for the density of states, spin-polarised): from 5.0 min (448 k-points) to 14 min (180 k-points) on 16 vCPUs (AMD EPYC), summing to 31 min."]}}